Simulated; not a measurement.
{"formula": "Pr2TeS2", "space_group": "P-3m1", "property": "refractive index and optical absorption", "method": {"name": "r²SCAN+rVV10 by independent particles, moved to HSE06's gap, without excitons, local fields, phonons or spin–orbit coupling", "program": "our DFT code", "known_error": "We have no test with 4f electrons held in the core, and in our tests on 54 other crystals with direct gaps over 1.2 eV, it missed the refractive index measured below the gap by 3% on average."}, "notes": ["If p, d or f levels of Te form a band edge, spin–orbit coupling mixes them, which can shrink the spread between polarisations. The 4f electrons of Pr are held in the core, so every transition from or to them is missing, and the real crystal can absorb light below these onsets.", "The onsets share the error of HSE06's gap. In our tests on six semiconductors with 4f electrons in the core, HSE06's gap was narrower than the measured one, mostly an edge of absorption, by 0.35 eV on average and by up to 0.6.", "The remaining notes are on the crystal's structure and ground state.", "Pr is calculated as trivalent, with its 4f electrons held in the core, so their moment and levels are left out. Its PAW file is pslibrary's, regenerated with an added f projector that was set by agreement with VASP.", "The gap in r²SCAN+rVV10 is typically 20 to 30% too narrow, by our tests.", "The ground state's values with spin–orbit coupling are our DFT code's without it, plus the changes that VASP finds in r²SCAN, since our DFT code can't add it with our PAW files that hold 4f electrons in the core."], "caution": "Some of these results are doubtful; see the notes after them.", "values": {"refractive_index_at_long_wavelengths": 2.62, "electronic_permittivity": 6.86, "refractive_index_at_589_nm": 2.84, "refractive_index_at_589_nm_by_polarisation": {"across c": 2.86, "along c": 2.79}, "birefringence_at_long_wavelengths": 0.045, "birefringence_at_589_nm": 0.069, "abbe_number": null, "onset_of_direct_absorption_at_1_per_μm_eV": 2.88, "onset_above_band_gap_eV": 0.49, "onset_of_direct_absorption_at_10_per_μm_eV": 3.24, "direct_absorption_at_589_nm_per_μm": 0, "efficiency_of_an_ideal_solar_cell_0.5_μm_thick_by_direct_absorption_percent": 5.1}, "structure": {"cell": {"a": 4.671, "c": 7.784}, "sites": [["Pr", "2d", "1/3", "2/3", 0.2658], ["Te", "1a", 0, 0, 0], ["S", "2d", "1/3", "2/3", 0.6356]], "relaxed_in": "r²SCAN+rVV10", "starting_structure": "a calculated one, made by putting other elements into a structure from the Materials Project or the Crystallography Open Database and relaxing it with the learned potential PET-OMat"}, "ground_state": {"method": "r²SCAN+rVV10", "program": "our DFT code", "energy_above_hull_meV_per_atom": 0, "magnetic_order_without_4f_moments": "none"}, "notes_on_the_results": {"notes": ["Every transition is moved up by 0.48 eV, which makes the least direct gap 2.76 eV, as in HSE06. The band gap in HSE06 is 2.39 eV, and without phonons nothing is absorbed between the two.", "The transition across r²SCAN+rVV10's least direct gap, at Γ, is allowed: its Kane energy 2|p|²/m is 1.51 eV, as a mean over polarisations (2.3 across c and 0.00 along c). That is summed over the 2 transitions within about 0.03 eV of the lowest.", "Some polarisation reaches 1 per μm at 2.83 eV, and at 3.09 eV all of them do, a spread of 0.27 eV. By axis, it is first reached at 2.83 eV across c and 3.09 eV along c.", "Up to 10 eV, the mean ε₂, smoothed by 0.1 eV, has peaks of 8.5 at 4.0 eV and 14 at 5.8 eV.", "The mean index rises by 0.2074 from 656 to 486 nm, for an Abbe number of 8.9, which doesn't count, since with phonons the crystal would absorb some of that light across its indirect gap.", "Sunlight (AM1.5G) offers 7.7 mA/cm² above the band gap of 2.39 eV, of which a film 500 nm thick on a mirror, with no reflection at its front, absorbs 2.7 by direct transitions. With only the radiative loss of a perfect absorber with that gap, a film's efficiency would be 5.1%. With so indirect a gap a real film also absorbs with a phonon's help, as silicon does, and could be far more efficient.", "Spin–orbit coupling, which is left out, narrows the least direct gap by an estimated 0.10 eV, and may move the onsets by as much."]}, "run_times": {"this_property": ["Our DFT code, HSE06 single point with band energies (5 atoms, 75 k-points, bands at 3 k-points): 46 s on 16 vCPUs (Intel Xeon).", "Our DFT code, r²SCAN+rVV10 single point with independent-particle optics (5 atoms, 144 k-points, 62 bands, k·p interpolation between the k-points): 32 s on 4 vCPUs (Intel Xeon).", "Our DFT code, r²SCAN+rVV10 single point with independent-particle optics (5 atoms, 144 k-points, 1 k-point for the optics, 21 empty bands): 12 s on 4 vCPUs (Intel Xeon).", "Together these used 15 vCPU-minutes."]}}